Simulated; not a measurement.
{"property": "capture of carriers at a defect's level", "host": "zinc-blende GaAs", "formula": "GaAs", "space_group": "F-43m", "defect": "a vacancy of As next to a vacancy of Ga", "symbol": "v_As–v_Ga", "level": "(0/-1)", "series": ["Capture at the levels of v_As–v_Ga in zinc-blende GaAs", "Capture at the (0/-1) level of v_As in zinc-blende GaAs, alone and with a neighbouring defect", "Capture at the (0/-1) level of v_Ga in zinc-blende GaAs, alone and with a neighbouring defect"], "method": "Every value is calculated by DFT, and not measured, in our plane-wave PAW DFT code. Each is under its method's name: the screened hybrid HSE06; DD-r²SCAN, which is r²SCAN with a share of 1/ε∞ = 0.086 of unscreened exact exchange; the middle-range hybrid HISS; or plain r²SCAN, whose gap is too narrow. The cell has 216 sites, on r²SCAN's lattice, with one mean-value k-point and smooth cutoffs centred on 300 eV (HSE06 and HISS) and 360 eV (DD-r²SCAN and r²SCAN). The defect's runs and the band edges take large frozen cores for As. Each charge's start came from a search of many sites, shapes and spins in r²SCAN and HSE06, on an earlier build. HSE06 relaxed those starts. To find two states that a downhill path joins, one charge's structure is then given the other charge and relaxed. Each method relaxed both states at those spins, and followed each along the line through the minima, with closed shells kept unpolarised. Lower electronic states were searched for at both minima's structures, and not at the other points. The points take a looser SCF tolerance than the default, which moved a test's energy by under 0.2 meV. Where the carrier leaves its orbital on the defect, the difference of the two curves is extended as a straight line. Levels have Kumagai and Oba's correction (Phys. Rev. B 89, 195205), and count from that method's own band edges. The ions beyond the cell are added, as a second vibration that a point charge displaces, to the relaxation energies, Huang–Rhys factors, light, barriers and cross-sections. Cross-sections follow Alkauskas, Yan and Van de Walle (Phys. Rev. B 90, 075202), on each method's anharmonic curves. All take HSE06's electron–phonon coupling with the bands within 26 meV of the edge, uncorrected for the cell's charge, and a point charge's Sommerfeld factor at HSE06's harmonic mean mass. That analysis is by our own code. There is no spin–orbit coupling, dispersion term, vibrational entropy or narrowing of the gap by vibrations.", "lab_check": {"result": "This kind missed most of the marks that were set before it was compared with measurements. Only its levels passed. The figures are HSE06's, mostly for Si, Ge and GaN, and no gate oxide or silicon nitride was checked.", "levels": "Passed in HSE06 and DD-r²SCAN, and missed in the other two. 55 of 57 were found, and missed by 0.13 eV on average (10% of the gap), and by up to 0.67. DD-r²SCAN's missed by 0.13, HISS's by 0.18 and r²SCAN's by 0.28. Differences within a host missed by 0.14 eV, which is 90% of their mean size, though those over 0.2 eV had the right sign in 93% of pairs. The only three in oxides (Ga₂O₃ and ZnO) were all about 0.4 eV too shallow (34 to 71% of their depth). HSE06's gaps of GaN and AlN are 8% too narrow, and the other hybrids' 5 to 16% too wide. Oxides' gaps may be further off.", "relaxation_energies": "Missed. 20 were too large by 0.17 eV on average (53% of the measured mean), as an offset and not a factor, and the other hybrids' were larger still. In GaN about 0.07 eV of that comes from how the measured ones are defined. Changes within a host were good to 28%, and those over 0.1 eV had the right sign in 96% of pairs. Ten phonon energies were 37% too low, largely as they leave out the ions beyond the cell.", "light": "Missed. All 16 energies were too low, by 0.45 eV on average (17%; DD-r²SCAN's missed by 12% and HISS's by 11%) and by up to 1.3 in ZnO, though changes over 0.2 eV within a host all had the right sign. Ten widths in GaN were within 11% on average, but their order was unreliable.", "cross_sections": "Missed badly. 30 of 44 got a value. The 16 that release under three times their relaxation energy were off by a median factor of 10, and by up to 10⁵. The other 14 were off by a median factor of about 6,000, and by up to 10¹⁰ or more, nearly all too low, as were all 7 at attractive centres.", "barriers": "Missed. The cross-sections' own had a value for only 11, which missed by 0.02 eV on average, or as much as their size. Of the 16 classical barriers on the curves, 8 were under 0.1 eV, and the rest were 0.12 to 2.3 eV. So a high barrier or a small cross-section here doesn't show that the real capture is slow."}, "known_error": "A random sample, of 69 levels of 25 defects, was repeated in HSE06 in a cell about twice as large, at one k-point. In gaps over 2 eV the levels moved by 0.3% of the gap on average, the relaxation energies by 1.5% of their mean and the barriers by 5% of theirs. In narrower gaps those were 1.3%, 7% and 27%, the last mostly in a few cases. Cross-sections typically moved under twofold, but at worst by over 10⁵ (in Ge). By the later, fuller set of those repeats, about one in nine distances between the minima, and one in seven Huang–Rhys factors, moved by 10% or more. Searching 26 crossings in all coordinates changed their barriers by about 20% of their mean, and lowered 5 by over 0.1 eV. In a small cell, VASP's HSE06 repeated 172 sums of the two relaxation energies to 0.3% of their mean in the wider gaps, and to 0.5% in the narrower. In one more it ended in another electronic state, and was 55% higher. A barrier that rests on an extended curve is rough. Searching 61 defects again, with three times the random moves, found a lower state at 7 of their 183 stable charges (4%).", "definitions": "Q is the mass-weighted distance along the straight line from the higher charge's minimum (x = 0) to the lower's (x = 1). A charge's relaxation energy is its energy at the other's structure above its own minimum. Its phonon energy is from the cell's curvature along Q about that minimum, and its Huang–Rhys factor counts the phonons in its relaxation. A barrier on the curves is the least classical energy at which the two states meet, with the carrier at its band's edge. Tunnelling or a crossing off the line can make a real activation energy far lower, and a repulsive centre's field adds to it. Marcus's is (released − λ)²/4λ, for the mean relaxation energy λ, where the two are within twofold. A capture is inverted if it releases more than the final charge's relaxation energy. Light's energies are vertical ones, between the level and that band's edge. They're given where they lie in the gap and both charges keep the carrier on the defect, and don't show that it glows. A width is at half height, for a Gaussian. It takes one vibration along the line for all those in the cell, and so is narrower than they would give wherever soft and stiff ones both take part. A cross-section is for direct capture by many phonons alone, into one final structure, and is the coefficient over √(3kT/m), with the density-of-states mass. It leaves out capture through excited or hydrogen-like states, other vibrations, Auger capture and light, so a real one can be far larger. The carrier is taken to be in its band, though many oxides trap holes by themselves. A host's atom between the sites, with an empty site beside it, has sometimes just swung aside by about 1 Å, with its bonds whole. A small v is a vacancy.", "notes_with_values_in_HSE06_unless_they_name_another_method": ["Some of these results are doubtful; see the notes after them."], "band_gap_eV": {"HSE06": 1.35, "DD-r²SCAN": 1.35, "HISS": 1.72, "r²SCAN": 0.96}, "level_above_valence_band_eV": {"HSE06": 0.99, "DD-r²SCAN": 0.92, "HISS": 1.2, "r²SCAN": 0.69}, "distance_between_the_minima_u½Å": {"HSE06": 5.8, "DD-r²SCAN": 5.59, "HISS": 5.44, "r²SCAN": 5.57}, "longest_move_of_an_atom_Å": {"HSE06": 0.6, "DD-r²SCAN": 0.59, "HISS": 0.58, "r²SCAN": 0.56}, "part_of_each_relaxation_energy_from_ions_beyond_the_cell_eV": 0.01, "states": [{"charge": 0, "net_spin_μB": 0, "structure_in_HSE06": "A 4-fold site of Ga is empty. A 4-fold site of As is empty. The two empty sites are 2.45 Å apart.", "relaxation_energy_eV": {"HSE06": 0.6, "DD-r²SCAN": 0.56, "HISS": 0.63, "r²SCAN": 0.49}, "phonon_energy_meV": {"HSE06": 13, "DD-r²SCAN": 13, "HISS": 14, "r²SCAN": 12}, "Huang_Rhys_factor": {"HSE06": 47.0, "DD-r²SCAN": 43.0, "HISS": 46.0, "r²SCAN": 39.0}}, {"charge": -1, "net_spin_μB": 1, "structure_in_HSE06": "A 4-fold site of Ga is empty. A 4-fold site of As is empty. The two empty sites are 2.45 Å apart.", "relaxation_energy_eV": {"HSE06": 0.38, "DD-r²SCAN": 0.38, "HISS": 0.37, "r²SCAN": 0.36}, "phonon_energy_meV": {"HSE06": 12, "DD-r²SCAN": 12, "HISS": 13, "r²SCAN": 11}, "Huang_Rhys_factor": {"HSE06": 31.0, "DD-r²SCAN": 31.0, "HISS": 28.0, "r²SCAN": 31.0}}], "electron_capture": {"reaction": "v_As–v_Ga(0) + e⁻ → v_As–v_Ga(-1)", "centre": "neutral", "energy_released_eV": {"HSE06": 0.36, "DD-r²SCAN": 0.43, "HISS": 0.52, "r²SCAN": 0.26}, "barrier_on_the_curves_eV": {"HSE06": 0.0, "DD-r²SCAN": 0.0, "HISS": 0.09, "r²SCAN": 0.01}, "Marcus's_barrier_eV": {"HSE06": 0.01, "DD-r²SCAN": 0.0, "HISS": 0.0, "r²SCAN": 0.01}, "emitted_light_eV": {"HISS": 0.15}, "its_width_at_0_K_eV": {"HISS": 0.1}, "absorbed_light_that_frees_the_carrier_eV": {"HSE06": 0.96, "DD-r²SCAN": 0.98, "HISS": 1.15, "r²SCAN": 0.75}, "direct_multiphonon_cross_section_at_300_K_cm²": {"HSE06": 3.2e-14, "DD-r²SCAN": 3.5e-14, "HISS": 4e-15, "r²SCAN": 1.1e-14}, "its_range_among_the_hybrids_in_decades": 0.9, "in_HSE06": {"coupling_eV_per_u½Å": 0.014, "coupling_taken_at": "v_As–v_Ga(-1)", "Sommerfeld_factor_at_300_K": 1.0, "coefficient_at_300_K_cm³_per_s": 1.5e-06, "cross_section_cm²": {"150 K": 6.1e-14, "450 K": 2.2e-14}, "its_activation_energy_near_300_K_eV": -0.02}}, "hole_capture": {"reaction": "v_As–v_Ga(-1) + h⁺ → v_As–v_Ga(0)", "centre": "attractive", "energy_released_eV": {"HSE06": 0.99, "DD-r²SCAN": 0.92, "HISS": 1.2, "r²SCAN": 0.69}, "barrier_rests_on_an_extended_curve_in": "HSE06, DD-r²SCAN, HISS and r²SCAN", "barrier_on_the_curves_eV": {"HSE06": 0.08, "DD-r²SCAN": "0.1 to 0.2, by where the extension begins", "HISS": "0.1 to 0.3, by where the extension begins", "r²SCAN": 0.03}, "Marcus's_barrier_eV": {"HSE06": 0.13, "DD-r²SCAN": 0.11, "HISS": 0.24, "r²SCAN": 0.04}, "emitted_light_eV": {"HSE06": 0.39, "DD-r²SCAN": 0.36, "HISS": 0.56, "r²SCAN": 0.21}, "its_width_at_0_K_eV": {"HSE06": 0.19, "DD-r²SCAN": 0.17, "HISS": 0.21, "r²SCAN": 0.15}, "absorbed_light_that_frees_the_carrier_eV": {"DD-r²SCAN": 1.3, "HISS": 1.57}, "doubts_on_the_cross_section": "An attractive centre often captures much faster through its hydrogen-like states.", "direct_multiphonon_cross_section_at_300_K_cm²": {"HSE06": 3e-15, "r²SCAN": 1.6e-14}, "in_HSE06": {"coupling_eV_per_u½Å": 0.0054, "coupling_taken_at": "v_As–v_Ga(0)", "Sommerfeld_factor_at_300_K": 4.5, "coefficient_at_300_K_cm³_per_s": 4.6e-08, "cross_section_cm²": {"150 K": 7.1e-16, "450 K": 4.4e-15}, "its_activation_energy_near_300_K_eV": 0.03}}, "agreement_between_methods": {"the_level_lies": {"in the gap's upper half": "HSE06, DD-r²SCAN, HISS and r²SCAN"}, "the_lower_barrier_on_the_curves_is": {"the electron's": "HSE06", "neither, within 0.05 eV or both too high": "r²SCAN"}, "the_electron's_capture_is": {"not inverted": "HSE06 and r²SCAN", "inverted": "DD-r²SCAN and HISS"}, "the_hole's_capture_is": {"inverted": "HSE06, DD-r²SCAN, HISS and r²SCAN"}, "range_of_λ_among_the_hybrids_as_percent_of_its_mean": 7}, "atoms_in_HSE06": {"orbital_that_takes_the_carrier": "By Löwdin's projections at x = 0.5 and one k-point, which can make like atoms differ, it has 36% on Ga1 (mostly p), 15% on Ga2 (mostly p) and 12% on Ga3 (mostly p), and 14% on the half of the atoms that is furthest from the defect.", "bonds_and_near_distances_that_change_most_Å_from_0_to_-1": ["Ga2–Ga1 4.891 → 4.227", "Ga3–Ga1 4.894 → 4.273", "Ga3–Ga2 4.895 → 4.653", "Ga1–As5 2.394 → 2.468", "Ga1–As6 2.394 → 2.466", "Ga1–As4 2.409 → 2.469", "As4–Ga6 2.497 → 2.467", "Ga5–As5 2.512 → 2.488", "Ga4–As6 2.512 → 2.488"], "shortest_distances_between_a_vacancy's_neighbours_Å": ["As–As 3.50 → 3.49 (4.01 in the perfect crystal)", "As–As 3.50 → 3.50 (4.01 in the perfect crystal)", "As–As 3.52 → 3.51 (4.01 in the perfect crystal)", "Ga–Ga 4.89 → 4.23 (4.01 in the perfect crystal)", "Ga–Ga 4.89 → 4.27 (4.01 in the perfect crystal)", "Ga–Ga 4.89 → 4.65 (4.01 in the perfect crystal)"], "columns": "atom | place at x = 0, in Å from the defect's middle | move to x = 1, in Å | moments at x = 0 and 1, in μB | Bader charges likewise", "nearest_atoms": ["As1 | -1.94 1.93 -0.54 | 0.00 0.01 0.00 | 0.00 0.01 | -0.63 -0.64", "As2 | -1.95 -0.54 1.93 | 0.00 0.01 0.00 | 0.00 0.00 | -0.63 -0.63", "As3 | 0.54 1.95 1.93 | 0.00 0.01 0.00 | 0.00 0.01 | -0.64 -0.64", "Ga1 | 2.41 1.05 -2.41 | -0.33 -0.39 0.32 | 0.00 0.39 | 0.75 0.54", "Ga2 | -1.05 -2.41 -2.41 | 0.12 0.11 0.07 | 0.00 0.09 | 0.75 0.72", "Ga3 | 2.41 -2.41 1.05 | -0.05 0.08 -0.10 | 0.00 0.07 | 0.76 0.74", "Ga4 | -0.83 3.51 -2.00 | 0.02 -0.03 -0.03 | 0.00 0.00 | 0.77 0.77", "Ga5 | 2.01 3.52 0.84 | 0.03 -0.03 -0.02 | 0.00 0.00 | 0.78 0.77", "As4 | 3.56 -0.73 -3.55 | -0.02 0.03 0.02 | 0.00 0.06 | -0.82 -0.81", "As5 | 3.55 2.19 -0.64 | -0.06 -0.06 -0.04 | 0.00 0.05 | -0.80 -0.80", "As6 | 0.63 2.19 -3.55 | 0.04 -0.06 0.05 | 0.00 0.05 | -0.80 -0.81", "Ga6 | 4.99 0.73 -4.99 | -0.03 -0.01 0.03 | 0.00 0.02 | 0.80 0.80"]}, "curves_in_HSE06": {"columns": "x | Q in u½Å | the cell's energy in eV above its own minimum, of v_As–v_Ga(0) | of v_As–v_Ga(-1). Brackets mark a point that the curve leaves out, as one charge's electrons are changing their state there or before it, and a dash one that wasn't obtained.", "points": ["-1.95 | -11.28 | 2.489 | –", "-1.45 | -8.39 | 1.394 | –", "-0.96 | -5.55 | 0.606 | (0.959)", "-0.47 | -2.74 | 0.145 | 0.631", "0.00 | 0.00 | 0.000 | 0.360", "0.17 | 0.97 | 0.018 | 0.275", "0.33 | 1.93 | 0.070 | 0.193", "0.50 | 2.90 | 0.155 | 0.118", "0.67 | 3.86 | 0.271 | 0.056", "0.83 | 4.83 | 0.416 | 0.015", "1.00 | 5.80 | 0.583 | 0.000", "1.50 | 8.69 | (1.090) | 0.147", "2.00 | 11.57 | (1.350) | (0.401)", "2.49 | 14.46 | – | (0.557)", "2.99 | 17.35 | – | (0.980)"]}, "host_crystal": {"primitive_cell_Å": ["2.8340 -2.8341 0.0000", "-2.8340 0.0000 -2.8340", "2.8340 2.8341 0.0000"], "supercell_matrix": [[3, 6, 3], [3, 0, 3], [3, 0, -3]], "nearest_image_Å": 17, "means_over_directions_in_r²SCAN": {"optical_permittivity": 11.67, "static_permittivity": 13.6, "mean_longitudinal_optical_phonon_meV": 36}, "masses_of_one_band_and_valley_in_HSE06": {"electron": {"density_of_states": 0.061, "harmonic_mean": 0.061}, "hole": {"density_of_states": 0.58, "harmonic_mean": 0.13}}}, "notes_on_the_results": {"notes_with_values_in_HSE06_unless_they_name_another_method": ["This v_As–v_Ga(-1) lies 0.02 eV above the lowest that was found at that charge, though at one k-point that may only reflect how it's turned. The level between the two charges' lowest states is at 0.96 eV from the valence band's edge.", "v_As–v_Ga(-1) is never the lowest charge (a negative U), by at least 0.23 eV: 0 and -2 are equal at 0.74 eV from the valence band's edge.", "In HSE06 an atom moves by over 0.6 Å, so one straight vibration describes the change only roughly.", "In DD-r²SCAN and HISS the range of the hole's barrier includes an extension from a point at which two orbitals seem to mix, which tends to be too high.", "In this host bonds that should be equal can come out slightly unequal. "]}, "run_times": ["HSE06 relaxation and search for lower electronic states in our DFT code, 3 runs (214 atoms): 29 to 41 s each on one H100.", "HSE06 in our DFT code: both charges' relaxations, the points of both curves, and the searches for lower electronic states (214 atoms): 242 s on one H100.", "HSE06 relaxation of the perfect supercell, and band edges in the primitive cell, in our DFT code (216 atoms): 13 s on one H200.", "HSE06 electron–phonon couplings with the band edges in our DFT code (214 atoms): 209 s on one H100.", "DD-r²SCAN in our DFT code: both charges' relaxations, the points of both curves, and the searches for lower electronic states (214 atoms): 355 s on one H100.", "DD-r²SCAN relaxation of the perfect supercell, and band edges in the primitive cell, in our DFT code (216 atoms): 17 s on one H100.", "HISS in our DFT code: both charges' relaxations, the points of both curves, and the searches for lower electronic states (214 atoms): 284 s on one H100.", "HISS relaxation of the perfect supercell, and band edges in the primitive cell, in our DFT code (216 atoms): 24 s on one H100.", "r²SCAN in our DFT code: both charges' relaxations, the points of both curves, and the searches for lower electronic states (214 atoms): 2,536 s on 32 vCPUs (AMD EPYC 9755).", "r²SCAN relaxation of the perfect supercell, and band edges in the primitive cell, in our DFT code (216 atoms): 34 s on 32 vCPUs (AMD EPYC)."]}